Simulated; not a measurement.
{"formula": "Sr2Ag16In", "space_group": "R3m", "property": "electric field gradients and quadrupole couplings", "method": {"name": "r²SCAN", "program": "dft", "known_error": "In our tests on 74 crystals, 83 quadrupole couplings of various elements lay typically 10% from the measured ones, and within 25% four times in five, though small ones can be far off."}, "notes": ["The gradients are for atoms at rest. Vzz is the tensor's principal value of largest size. A coupling is the size of eQVzz/h, for the isotope's tabulated quadrupole moment Q (Stone, IAEA, INDC(NDS)-0833, 2021). A site's number counts its element's sites in the structure's order.", "Spin–orbit coupling is left out, which can move the gradients at and beside In. In our tests it moved some heavy elements' by next to nothing, and Bi's in Bi₂Se₃ by over half."], "caution": "Some of these results are doubtful; see the notes after them.", "structure": {"cell": {"a": 9.702, "c": 14.181}, "sites": [["Sr", "3a", 0, 0, 0], ["Sr", "3a", 0, 0, 0.311], ["Ag", "3a", 0, 0, 0.5532], ["Ag", "9b", 0.1656, 0.8344, 0.4846], ["Ag", "9b", 0.1669, 0.8331, 0.1386], ["Ag", "9b", 0.1682, 0.8318, 0.8315], ["Ag", "18c", -0.0001, 0.3014, 0.6508], ["In", "3a", 0, 0, 0.7494]], "relaxed_in": "r²SCAN", "starting_structure": "a calculated one from the Alexandria database"}, "values": {"sites": {"Sr1": {"Vzz_1e21_V_per_m2": 1.92, "asymmetry": 0.0, "isotope": "87Sr", "quadrupole_coupling_size_MHz": 14.2, "highest_NQR_line_MHz": 2.36}, "Sr2": {"Vzz_1e21_V_per_m2": 1.67, "asymmetry": 0.0, "isotope": "87Sr", "quadrupole_coupling_size_MHz": 12.3, "highest_NQR_line_MHz": 2.05}, "Ag1": {"Vzz_1e21_V_per_m2": 3.74, "asymmetry": 0.0}, "Ag2": {"Vzz_1e21_V_per_m2": -5.13, "asymmetry": 0.97}, "Ag3": {"Vzz_1e21_V_per_m2": -7.86, "asymmetry": 0.48}, "Ag4": {"Vzz_1e21_V_per_m2": -8.1, "asymmetry": 0.57}, "Ag5": {"Vzz_1e21_V_per_m2": -6.65, "asymmetry": 0.23}, "In": {"Vzz_1e21_V_per_m2": -2.34, "asymmetry": 0.0, "Vzz_axis": "along c (towards a neighbouring Ag)", "isotope": "115In", "quadrupole_coupling_size_MHz": 43.6, "highest_NQR_line_MHz": 7.27}}}, "ground_state": {"method": "r²SCAN", "program": "dft", "energy_above_hull_meV_per_atom": 18, "magnetic_order": "none"}, "notes_on_the_results": {"notes": ["At In, a coarser mesh of k-points changes the gradient by 15%.", "By Löwdin's projections, In's p orbital along the axis of Vzz holds 0.86 electrons, and the two across it 0.83 each on average. These counts move charge from anions to cations, so they compare only between sites with like neighbours, and to about 0.03 electron. In our tests an imbalance of under 0.2 electron followed the gradient poorly.", "At Sr1, Sr2, Ag1, Ag2, Ag3, Ag4 and Ag5, a coarser mesh of k-points may change the gradient by up to a quarter, or by 0.04 × 10²¹ V/m² where it is small.", "Where the asymmetry is near 1, Vzz's sign and axis say little."]}, "run_times": {"this_property": ["r²SCAN single point with electric field gradients, 2 runs (19 atoms): 35 s (256 k-points) and 62 s (9×9×9 k-mesh) on 16 vCPUs (Intel Xeon).", "r²SCAN single point (19 atoms, 256 k-points): 31 s on 16 vCPUs (Intel Xeon).", "Together these used 34 vCPU-minutes."]}}